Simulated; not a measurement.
{"formula": "CaAgF5", "space_group": "P-1", "property": "Bader charges", "method": {"name": "r²SCAN, with Bader's analysis of the density", "program": "our DFT code", "known_error": "In our tests on over 100 crystals, our DFT code's and VASP's mean charges of an element differed by 0.01 e in the median, and by about 0.3 e at most, in perchlorates, where our DFT code's match a calculation with all the electrons."}, "notes": ["Sites are numbered by element in the order of the structure's list, and are given only where an element's atoms differ by 0.05 e or more.", "A Bader charge is not an oxidation state: in a salt it's usually smaller, and in an alloy it also counts how the atoms share the space.", "Our own script averages the atoms' charges, and gives any maximum of the density on a bond between two like atoms of a non-metal or metalloid to those atoms.", "The remaining notes are on the crystal's structure and ground state.", "In our tests on oxides and fluorides of Cu or Ag that is beyond divalent, the gap in r²SCAN was typically 45 to 65% narrower than HSE06's, which may itself be too wide."], "structure": {"cell": {"a": 4.184, "b": 5.984, "c": 8.585, "alpha": 97.78, "beta": 97.35, "gamma": 107.8}, "sites": [["Ag", "1a", 0, 0, 0], ["Ag", "1b", 0, 0, 0.5], ["Ca", "2i", 0.0056, 0.4837, 0.2456], ["F", "2i", 0.1113, 0.7233, 0.0453], ["F", "2i", 0.1647, 0.3356, 0.4871], ["F", "2i", 0.1852, 0.9522, 0.8087], ["F", "2i", 0.2801, 0.8955, 0.3644], ["F", "2i", 0.4609, 0.4089, 0.1917]], "relaxed_in": "r²SCAN", "starting_structure": "a calculated one from the Alexandria database"}, "values": {"mean_charges_e": {"Ag": 1.54, "Ca": 1.7, "F": -0.65}, "charges_of_unlike_sites_e": {"F1": -0.61, "F2": -0.62, "F3": -0.6, "F4": -0.59, "F5": -0.82}, "mean_basin_volumes_Å3": {"Ag": 14.4, "Ca": 11.8, "F": 14.7}}, "ground_state": {"method": "r²SCAN", "program": "our DFT code", "energy_above_hull_meV_per_atom": 60, "magnetic_order": "none"}, "run_times": {"this_property": ["Our DFT code, r²SCAN single point with Bader charges (14 atoms, 192 k-points): 12 s on 16 vCPUs (AMD EPYC)."]}}